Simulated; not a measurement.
{"formula": "KNaPrNbO5", "space_group": "P4/nmm", "property": "dielectric response", "method": {"name": "r²SCAN perturbation theory, at 0 K", "program": "our DFT code", "known_error": "In our tests against measurements, in r²SCAN, electronic permittivities under 5, in transition metals' compounds, were typically 10% off (4 crystals), and static ones under 20 were 4% off (85, mostly measured at room temperature); in oxides with 4f in the core, three electronic ones were within 7% and four static ones under 30 were 1 to 22% off."}, "notes": ["The indices and the reflectance, at normal incidence, hold well below the gap and above the vibrations, and the polarisability is by Clausius and Mossotti's relation. A single permittivity is a mean over directions, and the single index and the reflectance follow from the mean electronic permittivity. The principal indices are listed lowest first, and the birefringence is their spread.", "Tensors have x along a and y in the plane of a and b, and a Born tensor is that of the atom at its site's listed position, with a row for each direction of the field. An element's sites are numbered in the structure's order.", "The listed frequencies are harmonic, at Γ and transverse, with each degenerate set given once. Stability away from Γ wasn't calculated.", "The remaining notes are on the crystal's structure and ground state.", "Pr is calculated as trivalent, with its 4f electrons held in the core, so their moment and levels are left out. Its PAW file is pslibrary's, regenerated with an added f projector that was set by agreement with VASP.", "Pr's filled 4f level can really lie above the anions' bands, and narrow the gap greatly.", "The gap in r²SCAN is usually too narrow, unless a real 4f level lies inside it."], "structure": {"origin_choice": 2, "cell": {"a": 5.766, "c": 8.26}, "sites": [["K", "2a", 0.75, 0.25, 0], ["Na", "2c", 0.25, 0.25, 0.2411], ["Pr", "2b", 0.75, 0.25, 0.5], ["Nb", "2c", 0.25, 0.25, 0.7454], ["O", "2c", 0.25, 0.25, 0.9675], ["O", "8j", 0.0207, 0.0207, 0.6745]], "relaxed_in": "r²SCAN", "starting_structure": "a calculated one from the Materials Project"}, "values": {"static_permittivity": 12.9, "electronic_permittivity": 3.37, "ionic_permittivity": 9.49, "refractive_index": 1.84, "principal_refractive_indices": [1.797, 1.856, 1.856], "birefringence": 0.059, "reflectance_below_the_gap": 0.087, "electronic_polarisability_Å3_per_formula_unit": 14.5, "static_permittivity_tensor": [[12.5, 0, 0], [0, 12.5, 0], [0, 0, 13.6]], "electronic_permittivity_tensor": [[3.45, 0, 0], [0, 3.45, 0], [0, 0, 3.23]], "born_charges_e": [{"site": "K", "mean": 1.22, "tensor": [[1.17, 0, 0], [0, 1.17, 0], [0, 0, 1.32]]}, {"site": "Na", "mean": 1.21, "tensor": [[1.22, 0, 0], [0, 1.22, 0], [0, 0, 1.19]]}, {"site": "Pr", "mean": 3.85, "tensor": [[4.04, 0, 0], [0, 4.04, 0], [0, 0, 3.46]]}, {"site": "Nb", "mean": 4.32, "tensor": [[4.77, 0, 0], [0, 4.77, 0], [0, 0, 3.42]]}, {"site": "O1", "mean": -1.82, "tensor": [[-1.09, 0, 0], [0, -1.09, 0], [0, 0, -3.27]]}, {"site": "O2", "mean": -2.2, "tensor": [[-2.53, -0.31, -0.63], [-0.31, -2.53, -0.63], [-0.34, -0.34, -1.53]]}], "infrared_active_frequencies_cm-1": [77, 101, 156, 179, 207, 244, 247, 287, 364, 398, 572, 711, 811], "permittivity_that_each_adds": [2.51, 0.27, 2.6, 0.01, 0.18, 0.6, 0.28, 0.32, 1.66, 0.29, 0.58, 0.13, 0.07], "other_optical_frequencies_cm-1": [66, 95, 121, 123, 151, 164, 167, 188, 188, 240, 255, 263, 265, 346, 400, 429, 481, 486, 525, 550, 584, 730, 811], "highest_polar_longitudinal_frequency_cm-1": 853}, "ground_state": {"method": "r²SCAN", "program": "our DFT code", "energy_above_hull_meV_per_atom": 0, "magnetic_order_without_4f_moments": "none"}, "notes_on_the_results": {"notes": ["Of the 9.49 that the ions add to the mean permittivity, 2.60 comes from the vibration at 156 cm⁻¹ (kinetic energy 45% O, 28% Pr and 16% Nb), 2.51 from that at 77 cm⁻¹ (87% K) and 1.66 from that at 364 cm⁻¹ (70% O and 30% Nb). The polar vibrations' mean frequency, weighted by what each adds and taken over inverse squares, is 126 cm⁻¹.", "The lowest optical vibration's kinetic energy is 90% K, and the highest one's 92% O.", "The structure's symmetry forbids piezoelectricity."]}, "run_times": {"this_property": ["Our DFT code, r²SCAN DFPT Γ-point phonons, permittivity and Born charges with their ground state (18 atoms, 36 k-points): 2.0 min on 16 vCPUs (AMD EPYC)."]}}